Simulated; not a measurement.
{"formula": "LiCuPtO4", "space_group": "Imma", "property": "effective masses", "method": {"name": "r²SCAN without spin–orbit coupling or phonons, as the bare bands' conductivity masses, averaged over each edge's carriers at 300 K", "program": "The DFT code and BoltzTraP2 26.3.1"}, "notes": ["A carrier's mass is the harmonic mean over directions.", "The distance to the next band is the least at one k-point, among the states within 0.1 eV of the edge.", "The moments are held in their order, which a real crystal may have lost at 300 K. Another order, even of nearly the same energy, can halve or double a heavy mass.", "The remaining notes are on the crystal's structure and ground state.", "r²SCAN can choose the wrong magnetic order, or give one to a crystal that really has none."], "caution": "Some of these results are doubtful; see the notes after them.", "structure": {"cell": {"a": 5.828, "b": 6.092, "c": 8.415}, "sites": [["Li", "4e", 0, 0.25, 0.6339], ["Cu", "4c", 0.25, 0.25, 0.25], ["Pt", "4a", 0, 0, 0], ["O", "8h", 0, 0.0276, 0.2383], ["O", "8i", 0.2262, 0.25, 1.0128]], "relaxed_in": "r²SCAN", "starting_structure": "a calculated one from the Alexandria database"}, "values": {"electron_mass_mₑ": 7.8, "electron_masses_by_direction_mₑ": {"along a": 3.4, "along b": 18, "along c": 27}, "electron_density_of_states_mass_mₑ": 6.0, "effective_density_of_conduction_states_at_300_K_per_cm3": 3.7e+20, "distance_to_the_next_conduction_band_of_its_spin_eV": 0.02, "hole_mass_mₑ": 1.7, "hole_masses_by_direction_mₑ": {"along a": 0.84, "along c": 2.7, "along b": 5.5}, "hole_density_of_states_mass_mₑ": 2.2, "effective_density_of_valence_states_at_300_K_per_cm3": 8e+19, "distance_to_the_next_valence_band_of_its_spin_eV": 0.35}, "ground_state": {"method": "r²SCAN", "program": "dft", "energy_above_hull_meV_per_atom": 0, "magnetic_order": "antiferromagnetic"}, "notes_on_the_results": {"notes": ["The gap of these bands, 0.56 eV, is well under HSE06's, 1.92, but HSE06 can overstate the gaps of such compounds, so either may be the nearer.", "The magnetic cell is twice as large as the crystal's primitive cell. That folds the bands, so the next band can be the same one, brought from another wavevector.", "The remaining notes are on the crystal's structure and ground state.", "Against the structure on which the magnetic orders were first compared, the lowest one's relaxation strains the crystal by up to 2.7% and shifts atoms by up to 0.16 Å.", "Without a U, the gap in r²SCAN of a compound with moments on an open d shell can be several times too narrow."], "on_the_method": {"known_error": "We have no test on magnets or on bands as narrow as its electrons', whose masses depend strongly on the functional, and whose real carriers often hop as small polarons."}}, "run_times": {"this_property": ["r²SCAN single point with band energies, 5 runs (28 atoms, 288 k-points, spin-polarised): from 70 s (bands at 45 k-points) to 2.1 min (bands at 233 k-points) on 16 vCPUs (Intel Xeon), summing to 7.8 min.", "BoltzTraP2, band interpolation and Boltzmann transport (28 atoms, 14 bands, 488 irreducible k-points): 6 s on 4 vCPUs (Intel Xeon).", "Together these used 2.1 vCPU-hours."]}}